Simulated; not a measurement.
{"formula": "Na2MnZr2S6", "space_group": "C2/m", "property": "relaxed structure and formation energy", "method": {"name": "r²SCAN", "program": "dft", "known_error": "On compounds other than oxides and halides in our tests, it missed measured formation enthalpies by 0.06 eV per atom and volumes by 1.6% on average. Its competing phases and elements may have used any of our builds. Put on one zero, their energies agreed within 0.13 meV per atom in nine of ten, but about one magnetic run in fifty ended in another state."}, "notes": ["A learned potential took the relaxation's first steps, and DFT finished it. No distortion of lower symmetry was looked for, except any that an order of spins or orbitals brings, so the crystal may be unstable against one.", "The hull is built from a list of measured and predicted phases of these elements, in the same method. Most of those were relaxed by a learned potential and then loosely by DFT, which in a few left the potential's cell as it was.", "In our tests the cohesive energies of 22 transition metals missed by 0.4 eV per atom on average, and a compound carries its elements' errors in proportion.", "A label such as S1 counts that element's sites, in the structure's order.", "The formation energy is relative to bcc Na, antiferromagnetic δ-Mn (lower in r²SCAN than its usual form), ω-Zr (lower in r²SCAN than its usual form) and orthorhombic S₈.", "Our list of phases has no other structure of this formula, so none was compared.", "Its gap is called direct or indirect in the zone of the magnetic cell, which is twice as large as the crystal's primitive cell and folds its bands.", "r²SCAN can choose the wrong magnetic order, or give one to a crystal that really has none."], "caution": "Some of these results are doubtful; see the notes after them.", "structure": {"cell": {"a": 6.418, "b": 11.214, "c": 7.015, "beta": 107.5}, "sites": [["Na", "4g", 0, 0.1642, 0], ["Mn", "2c", 0, 0, 0.5], ["Zr", "4h", 0, 0.3337, 0.5], ["S", "4i", 0.2647, 0, 0.2865], ["S", "8j", 0.2398, 0.1705, 0.7157]], "relaxed_in": "r²SCAN", "before_relaxation": {"source": "a calculated one from the Alexandria database", "space_group": "C2/m", "cell": {"a": 6.415, "b": 11.22, "c": 7.108, "beta": 107.35}, "sites": [["Na", "4g", 0, 0.165, 0], ["Mn", "2c", 0, 0, 0.5], ["Zr", "4h", 0, 0.3336, 0.5], ["S", "4i", 0.2613, 0, 0.2889], ["S", "8j", 0.2385, 0.1693, 0.7142]]}}, "values": {"formation_energy_eV_per_atom": -1.628, "energy_above_hull_meV_per_atom": 1, "cohesive_energy_eV_per_atom": 4.76, "band_gap_eV": 1.21, "gap_is_direct": false, "least_direct_gap_eV": 1.28, "density_g_per_cm3": 3.28, "volume_Å3_per_atom": 21.89, "magnetic_order": "antiferromagnetic", "kind_of_order_is_decided_in_this_method": true, "net_moment_μB_per_formula_unit": 0.0, "dimensions_of_bonding": 3, "is_polar": false, "nearest_neighbours_Å": {"Zr–S": 2.57, "Mn–S": 2.58, "Na–S": 2.86}, "neighbours": {"Na": "6 S (4 at 2.86 and 2 at 2.87 Å) [NaS₆ octahedron, angles 80 to 100°]", "Mn": "6 S (2 at 2.58 and 4 at 2.63 Å) [MnS₆ octahedron, angles 87 to 93°]", "Zr": "6 S (4 at 2.57 and 2 at 2.58 Å) [ZrS₆ octahedron]", "S1": "2 Zr at 2.58 Å, 1 Mn at 2.58 Å and 2 Na at 2.87 Å", "S2": "2 Zr at 2.57 Å, 1 Mn at 2.63 Å and 2 Na at 2.86 Å"}, "shortest_distances_of_other_pairs_Å": {"Na–Na": 3.68, "Mn–Zr": 3.71, "Zr–Zr": 3.72, "Na–Mn": 3.96, "Na–Zr": 3.98}, "lowest_mixture_of_other_formulas": [{"formula": "Na2ZrS3", "space_group": "C2/m", "share_of_atoms": 0.545, "formation_energy_eV_per_atom": -1.718, "structure_is_from": "the Materials Project"}, {"formula": "ZrS2", "space_group": "P-3m1", "share_of_atoms": 0.273, "formation_energy_eV_per_atom": -1.793, "structure_is_from": "the Materials Project"}, {"formula": "MnS", "space_group": "F-43m", "share_of_atoms": 0.182, "formation_energy_eV_per_atom": -1.12, "structure_is_from": "the Materials Project"}], "energy_above_that_mixture_meV_per_atom": 1}, "notes_on_the_results": {"notes": ["Through its 6 S, Na shares edges with 3 Na, 2 Mn and 4 Zr, and corners with 2 Mn and 4 Zr. Through its 6 S, Mn shares edges with 4 Na and 6 Zr, and corners with 4 Na. Through its 6 S, Zr shares edges with 4 Na, 3 Mn and 3 Zr, and corners with 4 Na.", "The MnS in the mixture lies 45 meV per atom below its usual form, which is in space group Fm-3m (COD 9008675).", "The relaxed crystal is itself among the listed phases, one from Alexandria.", "Without a U, the gap in r²SCAN of a compound with moments on an open d shell can be several times too narrow."]}, "run_times": {"relaxation_and_ground_state": ["The learned potential PET-OMat, first guess at the structure, which DFT may not use (11 atoms): 9 s on 4 vCPUs (AMD EPYC).", "r²SCAN single point, 7 runs (spin-polarised): from 12 s (11 atoms, 36 k-points) to 36 s (22 atoms, 18 k-points, light settings) on 4 vCPUs (Intel Xeon), summing to 2.6 min.", "r²SCAN single point, 4 runs (spin-polarised): from 4 s (22 atoms, 18 k-points, light settings) to 61 s (22 atoms, 90 k-points) on 16 vCPUs, summing to 80 s.", "r²SCAN relaxation (11 atoms, 100 k-points, spin-polarised, 5 steps): 6 s on 16 vCPUs (AMD EPYC).", "r²SCAN single point (22 atoms, 90 k-points, spin-polarised): 1.8 min on 16 vCPUs (AMD EPYC).", "r²SCAN single point with band energies, 3 runs (22 atoms, 90 k-points, spin-polarised): from 57 s (bands at 67 k-points) to 63 s (bands at 117 k-points) on 16 vCPUs (Intel Xeon), summing to 3.0 min.", "Together these used 1.8 vCPU-hours."]}}